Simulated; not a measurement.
{"formula": "LaMnInS3", "space_group": "Pnma", "property": "Bader charges", "method": {"name": "r²SCAN, with Bader's analysis of the density", "program": "our DFT code", "known_error": "In our tests on over 100 crystals, our DFT code's and VASP's mean charges of an element differed by 0.01 e in the median, and by about 0.3 e at most, in perchlorates, where our DFT code's match a calculation with all the electrons."}, "notes": ["A Bader charge is not an oxidation state: in a salt it's usually smaller, and in an alloy it also counts how the atoms share the space.", "Our own script averages the atoms' charges, and gives any maximum of the density on a bond between two like atoms of a non-metal or metalloid to those atoms.", "The remaining notes are on the crystal's structure and ground state.", "r²SCAN can choose the wrong magnetic order, or give one to a crystal that really has none."], "caution": "The crystal's structure or ground state is in some doubt; see the notes after the results.", "structure": {"cell": {"a": 11.667, "b": 4.254, "c": 11.91}, "sites": [["La", "4c", 0.0115, 0.25, 0.1728], ["Mn", "4c", 0.2578, 0.25, 0.8119], ["In", "4c", 0.161, 0.25, 0.525], ["S", "4c", 0.1076, 0.25, 0.9451], ["S", "4c", 0.2713, 0.25, 0.2135], ["S", "4c", 0.4596, 0.25, 0.8388]], "relaxed_in": "r²SCAN", "starting_structure": "a calculated one from the Open Quantum Materials Database"}, "values": {"mean_charges_e": {"La": 1.93, "Mn": 1.16, "In": 0.67, "S": -1.25}, "mean_basin_volumes_Å3": {"La": 21.2, "Mn": 12.9, "In": 27.8, "S": 28.6}}, "ground_state": {"method": "r²SCAN", "program": "our DFT code", "energy_above_hull_meV_per_atom": 68, "magnetic_order": "antiferromagnetic"}, "notes_on_the_results": {"notes": ["The remaining notes are on the crystal's structure and ground state.", "In its magnetic order, a distortion shifts atoms by up to 0.03 Å, which is averaged out in the structure that is given.", "Without a U, the gap in r²SCAN of a compound with moments on an open d shell can be several times too narrow."]}, "run_times": {"this_property": ["Our DFT code, r²SCAN single point with Bader charges (48 atoms, 40 k-points, spin-polarised): 2.4 min on 16 vCPUs (AMD EPYC)."]}}